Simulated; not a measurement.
{"formula": "Y4ZnIn", "space_group": "P4/mmm", "property": "plasma frequency and Fermi velocity", "method": {"name": "r²SCAN", "program": "The DFT code and BoltzTraP2 26.3.1", "known_error": "In our tests on 28 metals, its plasma frequencies missed the measured ones by 13% in the median and were mostly too high, most of all in the magnets Fe and FeSn, at 1.7 and 2.6 times the measured."}, "notes": ["BoltzTraP2 interpolated the bands from 140 irreducible k-points. The sums over the Fermi surface are at 300 K, without spin–orbit coupling. The plasma frequency is Drude's, unscreened. All electrons are taken to have one mean free path λ, which isn't calculated. Correlations that make electrons heavier are left out.", "These are the figures of the magnetic order that is given, and can change much with that order.", "The remaining notes are on the crystal's structure and ground state.", "r²SCAN can give a metal moments that are too large, or that the real one lacks, and can choose the wrong order."], "values": {"plasma_frequency_eV": 2.64, "rms_fermi_velocity_1e5_m_per_s": 3.58, "resistivity_times_mean_free_path_1e-16_ohm_m2": 27.0, "lowest_plasma_frequency_eV": 1.09, "highest_plasma_frequency_eV": 3.14, "resistivity_times_mean_free_path_along_best_axis_1e-16_ohm_m2": 19.2, "resistivity_times_mean_free_path_along_worst_axis_1e-16_ohm_m2": 141}, "structure": {"cell": {"a": 3.666, "c": 12.418}, "sites": [["Y", "2g", 0, 0, 0.3412], ["Y", "2h", 0.5, 0.5, 0.1399], ["Zn", "1a", 0, 0, 0], ["In", "1d", 0.5, 0.5, 0.5]], "relaxed_in": "r²SCAN", "starting_structure": "a calculated one from the Alexandria database"}, "ground_state": {"method": "r²SCAN", "program": "dft", "energy_above_hull_meV_per_atom": 53, "magnetic_order": "antiferromagnetic"}, "notes_on_the_results": {"notes": ["The plasma frequency is 3.14 eV in the ab plane and 1.09 along c, with a root mean square of 2.64. On their own k-mesh, these sums have 0.58 states per eV and atom at the Fermi level.", "The resistivity times λ is 19.2 × 10⁻¹⁶ Ω m² in the ab plane and 141 along c, with a harmonic mean of 27.0."]}, "run_times": {"this_property": ["r²SCAN single point with band energies, 3 runs (6 atoms, 512 k-points, spin-polarised): from 17 s (bands at 60 k-points) to 34 s (bands at 320 k-points) on 16 vCPUs, summing to 72 s.", "BoltzTraP2, band interpolation and Boltzmann transport, 2 runs (6 atoms, 10 bands): 3 s (60 irreducible k-points) and 3 s (140 irreducible k-points) on 4 vCPUs (AMD EPYC).", "Together these used 20 vCPU-minutes."]}}